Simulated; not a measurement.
{"property": "adsorption energy", "adsorbate": "SiH3(NMe2)", "adsorbate_name": "(dimethylamino)silane", "adsorbate_formula": "C2H9NSi", "surface": "bare β-Mo₂N(001)", "series": ["Adsorption of SiH3(NMe2) on the bare (100) faces of cubic nitrides and carbides, changing the compound"], "definition": "The energy of the slab with one adsorbate, less those of the relaxed clean slab and the free adsorbate, so that a negative one means binding. It has no zero-point, thermal or spin–orbit term.", "method": "Plane-wave PAW DFT, with a dipole correction and Gaussian smearing of 0.2 eV, extrapolated to none. r²SCAN+rVV10 relaxed the slabs at a cutoff of 570 eV with a shifted 2×2 mesh, and their energies are single points with a Γ-centred 3×3 mesh. rev-vdW-DF2 and vdW-DF2 each relaxed the lowest structure and its references again, with no search of its own (so a looser form may be lower in it) and with the slab scaled to its own lattice, at 510 eV (570 for vdW-DF2). The free adsorbate is in a box, at Γ with 0.01 eV of smearing, relaxed from a conformer that the learned potential OrbMol chose. The DFT code's cutoffs are the middle of a smooth edge, and its single points have its search for lower electronic states. The slab's runs have no spin, though r²SCAN+rVV10 would lower the clean one's free energy at this smearing by 0.04 eV by making it magnetic, which is probably an artefact.", "slab": "The slab was cut from the bulk crystal, with 4 atomic layers. The lowest 2 are held at the bulk's places. The best arrangements from annealing with the learned potential PET-MAD-S were at most 0.01 eV lower in DFT. Its cell has 64 Mo and 32 N, and one adsorbate on one side, which is 0.69 per nm².", "search": "The learned potential PET-MAD with D3 and another learned potential proposed poses from 240 starts and 48 further moves. DFT took a few steps in 12 trials, and went on to relax 2. The search was for the whole molecule, and didn't look for its reactions, whose products may lie much lower. Starts were put in contact, so a barrier may lie between the gas and a structure here.", "known_errors": "Against 5 measured energies of small molecules on RuO₂, IrO₂ and TiN, r²SCAN+rVV10 failed our check. It missed them by 0.47 eV on average (41% of their mean), mostly binding too strongly. The other methods' errors in the energies were 31% in rev-vdW-DF2, 17% in vdW-DF2 and 36% in RPBE. None of those adsorbates had Si. Against the RPA on its own structures, on Cu, Ru, Mo and TiN, r²SCAN+rVV10 bound molecules more strongly by 0.42 eV on average (44%, in 38 cases), and atoms and radicals by 0.45 eV (12%, in 17). rev-vdW-DF2 did so by 21% and 13%. In 70 random cases, two searches that were at least as thorough as this one differed by over 0.05 eV in five (by up to 1.2 eV, or about 50%), and in a sixth only one of them found a minimum with the molecule whole. So a lower structure is missed in a few per cent or more. In 25 cases, 1.3 to 2 times the area moved the energy by 0.02 eV on average (1%), and 0.19 at most. On ten metallic faces two more held layers moved CO's and O's energies by 0.06 eV on average (2%), and by 0.13 at most.", "notes": ["The energies here count from a higher, metastable form."], "doubts": ["Some of these results are doubtful; see the notes after them."], "adsorption_energy_eV": {"r²SCAN+rVV10": -3.52, "rev-vdW-DF2": -3.15, "vdW-DF2": null}, "why_null": {"vdW-DF2": "It didn't keep this form in that functional. It is split into C2H8NSi (bonded to the surface's Mo) and H (bonded to the surface's Mo). Within the adsorbate 1 Si–H bond opened."}, "agreement": "The 2 functionals agree on the sign. They span 0.37 eV, or 11% of r²SCAN+rVV10's value.", "lower_product_from_another_start": {"about": "So in r²SCAN+rVV10 the whole adsorbate is at best metastable. The barrier to this wasn't calculated and may be high, and other products may lie lower.", "binding": "It is split into C2H7NSi (bonded to the surface's Mo) and 2 × H (bonded to the surface's Mo). Within the adsorbate 2 Si–H bonds opened.", "energy_from_the_same_zero_eV": {"r²SCAN+rVV10": -3.63, "rev-vdW-DF2": -3.25, "vdW-DF2": -1.86}}, "in_r²SCAN+rVV10": {"geometry": {"about": "A bond here is a distance within 0.4 Å of the sum of two covalent radii, or 0.3 Å with H.", "binding": "Its Si is bonded to 4 Mo of the surface; 3 of its H are each bonded to 1 Mo of the surface; its N is bonded to 1 Mo of the surface.", "bonds_to_the_surface": {"adsorbate Si (which had bonds to 3 H and 1 N) to surface Mo (which had 3 N among its neighbours)": {"ang": [2.48, 2.48], "bond_index_ICOBI": [0.38, 0.38]}, "adsorbate Si (which had bonds to 3 H and 1 N) to surface Mo (which had 2 N among its neighbours)": {"ang": [2.55, 2.57], "bond_index_ICOBI": [0.3, 0.28]}, "adsorbate H (which had bonds to 1 Si) to surface Mo (which had 3 N among its neighbours)": {"ang": [1.82, 1.82], "bond_index_ICOBI": [0.4, 0.4]}, "adsorbate H (which had bonds to 1 Si) to surface Mo (which had 2 N among its neighbours)": {"ang": [1.92], "bond_index_ICOBI": [0.31]}, "adsorbate N (which had bonds to 2 C and 1 Si) to surface Mo (which had 2 N among its neighbours)": {"ang": [2.42], "bond_index_ICOBI": [0.32]}}, "height_of_its_lowest_Si_over_the_outermost_Mo_and_N_ang": 1.34, "its_most_changed_bonds_free_and_adsorbed_ang": {"Si–H": [[1.483, 1.783], [1.496, 1.784], [1.483, 1.719]], "Si–N": [[1.717, 1.834]], "C–N": [[1.45, 1.472], [1.45, 1.472]]}, "angles_free_and_adsorbed_deg": {"at its bonded N": [[112.9, 120.3, 120.3], [107.3, 121.8, 121.8]]}, "largest_move_in_the_slab_but_for_H_ang": {"N": 0.12}, "shortest_distance_to_its_periodic_images_ang": 7.74}, "parts_of_the_energy_eV": {"straining_the_slab": 0.63, "straining_the_adsorbate": 4.06, "joining_the_two_in_those_shapes": -8.21}, "rVV10's_term_within_the_whole_eV": -0.59, "bader_charges_e": {"net_on_the_adsorbate's_atoms": -0.65, "at_its_closest_bonds_before_and_after": {"adsorbate Si (which had bonds to 3 H and 1 N)": [2.9, 1.66], "surface Mo (which had 3 N among its neighbours)": [0.94, 0.92], "adsorbate H (which had bonds to 1 Si)": [-0.71, -0.53], "adsorbate N (which had bonds to 2 C and 1 Si)": [-1.54, -1.43]}}, "dipole_of_the_free_adsorbate_debye": 1.03, "work_function_clean_and_covered_eV": [3.79, 3.56], "d_band_centre_of_the_clean_site_from_the_fermi_level_eV": {"Mo": -0.35}, "structure": {"about": "In Å, from the slab's nearest atom, with z along the outward normal.", "cell_ang": [[12.014, 0.0, 0.0], [0.0, 12.014, 0.0], [0.0, 0.0, 27.0]], "adsorbate": ["Si 1.44 -1.43 1.43", "H 2.61 -2.72 1.80", "H 0.26 -2.61 1.83", "H 0.15 -0.26 1.80", "C 2.08 0.88 3.05", "N 2.58 -0.30 2.32", "C 3.75 -0.79 3.05", "H 2.85 1.66 3.05", "H 1.86 0.62 4.09", "H 1.18 1.28 2.59", "H 4.53 -0.02 3.05", "H 3.49 -1.02 4.09", "H 4.15 -1.69 2.59"], "nearest_atoms_of_the_slab": ["Mo 0.00 0.00 0.00", "Mo 2.87 -2.87 0.00", "Mo -0.03 -2.90 -0.05", "Mo 2.94 0.07 -0.04", "N 1.45 1.66 0.15", "N 4.53 -1.42 0.15", "N 1.45 -4.51 0.17", "N -1.64 -1.43 0.17", "Mo 1.46 -1.41 -1.85", "Mo 3.00 3.16 -0.05", "Mo 6.03 0.13 -0.05", "Mo 5.97 -2.92 -0.15", "Mo -0.05 3.10 -0.15", "Mo -3.07 0.08 -0.15", "Mo 2.95 -5.94 -0.15", "Mo -3.13 -2.96 -0.05", "Mo -0.09 -6.00 -0.05"]}}, "as_the_other_functionals_relaxed_it": {"rev-vdW-DF2": {"lattice_longer_by_percent": 0.3, "bond_from_its_Si_to_Mo_ang": 2.5}}, "orbital_levels_from_the_vacuum_eV": {"about": "An empty level within 1.2 eV of the vacuum is left out.", "r²SCAN+rVV10": {"free_adsorbate": {"highest_filled": -5.36}}}, "notes_on_the_results": {"doubts": ["It counts as whole, but has 2 Si–H bonds stretched by over 18%, and so has gone part of the way to a reaction."]}, "runs_below": "They are those on the slab with its adsorbate, and any that ran out of memory. The references' had like inputs, and are left out with their warnings. The first steps were stopped after six on purpose, which the DFT code can call a failure.", "run_times": ["relaxations with a learned potential, and not DFT (109 atoms): 27 s on one shared H100.", "search for poses with the learned potential PET-MAD-S 1.6.0 and D3 (109 atoms): 998 s on 16 vCPUs (AMD EPYC).", "r²SCAN+rVV10 first steps from several poses in the DFT code, 4 runs (109 atoms): 871 to 2,083 s each on 8 vCPUs (AMD EPYC, Intel Xeon).", "r²SCAN+rVV10 relaxation, 2 runs (109 atoms): 291 s each on 8 vCPUs (AMD EPYC, Intel Xeon).", "r²SCAN+rVV10 single point, 2 runs (109 atoms): 634 to 840 s each on 16 vCPUs (Intel Xeon).", "rev-vdW-DF2 relaxation, 2 runs (109 atoms): 261 to 279 s each on 8 vCPUs (AMD EPYC, Intel Xeon).", "rev-vdW-DF2 single point, 2 runs (109 atoms): 75 to 92 s each on 16 vCPUs (AMD EPYC).", "vdW-DF2 relaxation, 2 runs (109 atoms): 419 to 492 s each on 8 vCPUs (AMD EPYC, Intel Xeon).", "vdW-DF2 single point, 2 runs (109 atoms): 142 to 193 s each on 16 vCPUs (Intel Xeon)."]}